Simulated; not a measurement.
{"formula": "LiScVCl6", "space_group": "P-31c", "property": "relaxed structure and formation energy", "method": {"name": "r²SCAN+U (U = 1 eV on V)", "program": "dft", "known_error": "On oxides and halides with a U in our tests, it missed measured formation enthalpies by 0.03 eV per atom and volumes by 1% on average. Its competing phases and elements may have used any of our builds. Put on one zero, their energies agreed within 0.13 meV per atom in nine of ten, but about one magnetic run in fifty ended in another state."}, "notes": ["A learned potential took the relaxation's first steps, and DFT finished it. No distortion of lower symmetry was looked for, except any that an order of spins or orbitals brings, so the crystal may be unstable against one.", "The hull is built from a list of measured and predicted phases of these elements, in the same method. Most of those were relaxed by a learned potential and then loosely by DFT, which in a few left the potential's cell as it was.", "The energies of the metals with a U, and of O₂, F₂ and Cl₂, each have a shift that is fitted to measured formation enthalpies.", "The formation energy is relative to bcc Li, hcp Sc (ferromagnetic in r²SCAN, unlike the real metal; the moments lower that metal by about 40 meV per Sc atom), V's fitted energy and Cl₂'s fitted energy.", "Our list of phases has no other structure of this formula, so none was compared.", "In our tests on five chlorides and bromides, the gap in r²SCAN with a U was up to 1.5 eV too narrow.", "r²SCAN+U can choose the wrong magnetic order, or give one to a crystal that really has none."], "caution": "Some of these results are doubtful; see the notes after them.", "values": {"formation_energy_eV_per_atom": -2.063, "energy_above_hull_meV_per_atom": 13, "band_gap_eV": 2.2, "gap_is_direct": false, "least_direct_gap_eV": 2.31, "density_g_per_cm3": 2.63, "volume_Å3_per_atom": 22.16, "magnetic_order": "ferromagnetic", "kind_of_order_is_decided_in_this_method": false, "net_moment_μB_per_formula_unit": 3.0, "dimensions_of_bonding": 3, "is_polar": false, "nearest_neighbours_Å": {"Sc–Cl": 2.49, "V–Cl": 2.5, "Li–Cl": 2.64}, "neighbours": {"Li": "6 Cl at 2.64 Å [LiCl₆ octahedron]", "Sc": "6 Cl at 2.49 Å [ScCl₆ octahedron]", "V": "6 Cl at 2.50 Å [VCl₆ octahedron]", "Cl": "1 Sc at 2.49 Å, 1 V at 2.50 Å and 1 Li at 2.64 Å"}, "shortest_distances_of_other_pairs_Å": {"Sc–V": 3.62}, "lowest_mixture_of_other_formulas": [{"formula": "ScCl3", "space_group": "R-3", "share_of_atoms": 0.444, "formation_energy_eV_per_atom": -2.428, "structure_is_from": "the Materials Project"}, {"formula": "VCl2", "space_group": "P-3m1", "share_of_atoms": 0.278, "formation_energy_eV_per_atom": -1.615, "structure_is_from": "the Materials Project"}, {"formula": "Li6VCl8", "space_group": "Fm-3m", "share_of_atoms": 0.278, "formation_energy_eV_per_atom": -1.971, "structure_is_from": "the Materials Project"}], "energy_above_that_mixture_meV_per_atom": 13}, "structure": {"cell": {"a": 6.276, "c": 11.693}, "sites": [["Li", "2b", 0, 0, 0], ["Sc", "2c", "1/3", "2/3", 0.25], ["V", "2d", "2/3", "1/3", 0.25], ["Cl", "12i", -0.0004, 0.3447, 0.6292]], "relaxed_in": "r²SCAN+U (U = 1 eV on V)", "before_relaxation": {"source": "a calculated one from the Alexandria database", "space_group": "P-31c", "cell": {"a": 6.245, "c": 11.924}, "sites": [["Li", "2b", 0, 0, 0], ["Sc", "2c", "1/3", "2/3", 0.25], ["V", "2d", "2/3", "1/3", 0.25], ["Cl", "12i", 0.0045, 0.3473, 0.6307]]}}, "notes_on_the_results": {"notes": ["The lowest orders that were compared lie within 1 meV per magnetic atom of each other, so in this method the crystal would order only below about 10 K, if at all, unless other pairs of spins couple more strongly.", "Through its 6 Cl, Li shares corners with 6 Sc and 6 V. Through its 6 Cl, Sc shares edges with 3 V, and corners with 6 Li. Through its 6 Cl, V shares edges with 3 Sc, and corners with 6 Li.", "The magnetic order is undecided, since the lowest states are too close to rank with confidence.", "Occupations of the d shells' natural orbitals, out of 1 for each spin, with U = 1 eV on V: V, majority 0.98 × 3, 0.16 × 2 and minority 0.13 × 2, 0.03 × 3.", "The band gap runs from the top of the valence bands at a point near k = (0.38, −0.14, 0.42) in the majority spin to the bottom of the conduction bands at M in the other. The least direct gap within one spin lies at a point near k = (0.45, 0.05, 0.42). Here k is in the reciprocal axes of the conventional cell."]}, "run_times": {"relaxation_and_ground_state": ["The learned potential PET-OMat, first guess at the structure, which DFT may not use (18 atoms): 8 s on 4 vCPUs (AMD EPYC).", "r²SCAN+U single point, 4 runs (18 atoms, 32 k-points): from 15 s (light settings) to 37 s (spin-polarised) on 4 vCPUs (Intel Xeon), summing to 98 s.", "r²SCAN+U single point, 6 runs (spin-polarised): from 16 s to 28 s (both of those: 36 atoms, 16 k-points, light settings) on 16 vCPUs (Intel Xeon), summing to 2.3 min.", "r²SCAN+U relaxation (18 atoms, 32 k-points, spin-polarised, 6 steps): 26 s on 16 vCPUs (Intel Xeon).", "r²SCAN+U single point with band energies, 2 runs (18 atoms, 144 k-points, spin-polarised): 14 s (bands at 39 k-points) and 38 s (bands at 57 k-points) on 16 vCPUs.", "Together these used 65 vCPU-minutes."]}}